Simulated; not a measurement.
{"formula": "La2Co2GaC", "space_group": "Immm", "property": "plasma frequency and Fermi velocity", "method": {"name": "r²SCAN", "program": "The DFT code and BoltzTraP2 26.3.1", "known_error": "In our tests on 28 metals, its plasma frequencies missed the measured ones by 13% in the median and were mostly too high, most of all in the magnets Fe and FeSn, at 1.7 and 2.6 times the measured."}, "notes": ["BoltzTraP2 interpolated the bands from 5578 irreducible k-points. The sums over the Fermi surface are at 300 K, without spin–orbit coupling, averaged over magnetic domains. The plasma frequency is Drude's, unscreened. All electrons are taken to have one mean free path λ, which isn't calculated. Correlations that make electrons heavier are left out.", "These are the figures of the magnetic order that is given, and can change much with that order."], "caution": "The crystal's structure or ground state is in some doubt; see the notes after the results.", "values": {"plasma_frequency_eV": 2.36, "rms_fermi_velocity_1e5_m_per_s": 2.71, "resistivity_times_mean_free_path_1e-16_ohm_m2": 26.2, "lowest_plasma_frequency_eV": 2.07, "highest_plasma_frequency_eV": 2.72, "resistivity_times_mean_free_path_along_best_axis_1e-16_ohm_m2": 22.2, "resistivity_times_mean_free_path_along_worst_axis_1e-16_ohm_m2": 31.7}, "structure": {"cell": {"a": 4.203, "b": 6.006, "c": 8.989}, "sites": [["La", "4i", 0, 0, 0.31], ["Co", "4g", 0, 0.2053, 0], ["Ga", "2b", 0, 0.5, 0.5], ["C", "2d", 0.5, 0, 0.5]], "relaxed_in": "r²SCAN", "starting_structure": "a calculated one, made by putting other elements into a structure from the Materials Project or the Crystallography Open Database and relaxing it with the learned potential PET-OMat"}, "ground_state": {"method": "r²SCAN", "program": "dft", "energy_above_hull_meV_per_atom": 0, "magnetic_order": "antiferromagnetic"}, "notes_on_the_results": {"notes": ["The plasma frequency is 2.72 eV along a, 2.25 along c and 2.07 along b, with a root mean square of 2.36. On their own k-mesh, these sums have 0.55 states per eV and atom at the Fermi level.", "The resistivity times λ is 22.2 × 10⁻¹⁶ Ω m² along a, 26.5 along c and 31.7 along b, with a harmonic mean of 26.2.", "The remaining notes are on the crystal's structure and ground state.", "DFT often gives a metal weak moments that the real one lacks, so this one's may not be real."]}, "run_times": {"this_property": ["r²SCAN single point with band energies, 21 runs (12 atoms, 384 k-points, spin-polarised): from 38 s (bands at 107 k-points) to 96 s (bands at 320 k-points) on 16 vCPUs (AMD EPYC), summing to 25 min.", "BoltzTraP2, band interpolation and Boltzmann transport, 4 runs (12 atoms, 16 bands): from 4 s (107 irreducible k-points) to 26 s (1,957 irreducible k-points) on 4 vCPUs (AMD EPYC), summing to 42 s.", "BoltzTraP2, band interpolation and Boltzmann transport (12 atoms, 16 bands, 5,578 irreducible k-points): 1.7 min on 32 vCPUs (AMD EPYC).", "Together these used 7.6 vCPU-hours."]}}